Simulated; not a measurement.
{"formula": "Mg4ZnGa3", "space_group": "P4/mmm", "property": "Bader charges", "method": {"name": "r²SCAN, with Bader's analysis of the density", "program": "our DFT code", "known_error": "In our tests on over 100 crystals, our DFT code's and VASP's mean charges of an element differed by 0.01 e in the median, and by about 0.3 e at most, in perchlorates, where our DFT code's match a calculation with all the electrons."}, "notes": ["Sites are numbered by element in the order of the structure's list, and are given only where an element's atoms differ by 0.05 e or more.", "A Bader charge is not an oxidation state: in a salt it's usually smaller, and in an alloy it also counts how the atoms share the space.", "Our own script averages the atoms' charges, and gives any maximum of the density on a bond between two like atoms of a non-metal or metalloid to those atoms.", "Electrons between the atoms, as in an electride, count as an atom's unless the density has a maximum there."], "structure": {"cell": {"a": 4.712, "c": 6.574}, "sites": [["Mg", "4i", 0, 0.5, 0.2469], ["Zn", "1a", 0, 0, 0], ["Ga", "1b", 0, 0, 0.5], ["Ga", "1c", 0.5, 0.5, 0], ["Ga", "1d", 0.5, 0.5, 0.5]], "relaxed_in": "r²SCAN", "starting_structure": "a calculated one from the Alexandria database"}, "values": {"mean_charges_e": {"Mg": 1.55, "Zn": -1.34, "Ga": -1.62}, "charges_of_unlike_sites_e": {"Ga1": -1.61, "Ga2": -1.76, "Ga3": -1.51}, "mean_basin_volumes_Å3": {"Mg": 6.5, "Zn": 27.5, "Ga": 30.9}}, "ground_state": {"method": "r²SCAN", "program": "our DFT code", "energy_above_hull_meV_per_atom": 63, "magnetic_order": "none"}, "notes_on_the_results": {"notes": ["The remaining notes are on the crystal's structure and ground state.", "The crystal's relaxation began in space group Pmma with 16 atoms in the primitive cell, and ended within 0.03 Å of the higher symmetry of space group P4/mmm.", "Started from a learned potential's guess instead, DFT relaxes the crystal into another form, with space group Pmma and 18.22 Å³ per atom, which is 4 meV per atom lower."]}, "run_times": {"this_property": ["Our DFT code, r²SCAN single point with Bader charges (16 atoms, 320 k-points): 19 s on 16 vCPUs (AMD EPYC)."]}}